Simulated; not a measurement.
{"formula": "NpH2Br6", "space_group": "Pnnm", "property": "Bader charges", "method": {"name": "r²SCAN+rVV10, with Bader's analysis of the density", "program": "our DFT code", "known_error": "In our tests on over 100 crystals, our DFT code's and VASP's mean charges of an element differed by 0.01 e in the median, and by about 0.3 e at most, in perchlorates, where our DFT code's match a calculation with all the electrons."}, "notes": ["Sites are numbered by element in the order of the structure's list, and are given only where an element's atoms differ by 0.05 e or more.", "A range is over the atoms of one site, which the magnetic order or its distortion makes unlike.", "A Bader charge is not an oxidation state: in a salt it's usually smaller, and in an alloy it also counts how the atoms share the space.", "Our own script averages the atoms' charges, and gives any maximum of the density on a bond between two like atoms of a non-metal or metalloid to those atoms.", "The values leave out spin–orbit coupling.", "The remaining notes are on the crystal's structure and ground state.", "A partly filled 5f shell has several states in r²SCAN, and a calculation can end in one that is up to 0.1 eV per atom above the lowest, with another gap and another ranking of the magnetic orders.", "The ground state's moments on neptunium are the spins alone, without the orbital moments that spin–orbit coupling brings. The real moments on neptunium, and their order, may be quite different, or they may vanish.", "r²SCAN puts the filled 5f levels of neptunium too high and the empty ones too low, so the real gap may be much wider than r²SCAN's, as it was by 1.5 to 2 eV in our tests of three dioxides.", "With spin–orbit coupling a gap in r²SCAN+rVV10 is usually too narrow, so it needn't be nearer the real one than the gap without.", "r²SCAN+rVV10 can choose the wrong magnetic order, or give one to a crystal that really has none."], "caution": "The crystal's structure or ground state is in some doubt; see the notes after the results.", "structure": {"cell": {"a": 6.137, "b": 6.804, "c": 12.068}, "sites": [["Np", "2a", 0, 0, 0], ["H", "4f", 0, 0.5, 0.3387], ["Br", "4g", 0.2337, 0.3278, 0], ["Br", "8h", 0.2204, 0.3459, 0.3332]], "relaxed_in": "r²SCAN+rVV10", "starting_structure": "a calculated one from the Alexandria database"}, "values": {"mean_charges_e": {"Np": 2.12, "H": 0.29, "Br": -0.45}, "charges_of_unlike_sites_e": {"Br1": -0.5, "Br2": {"from": -0.46, "to": -0.39}}, "mean_basin_volumes_Å3": {"Np": 19.8, "H": 3.7, "Br": 37.3}}, "ground_state": {"method": "r²SCAN+rVV10", "program": "our DFT code", "energy_above_hull_meV_per_atom": 29, "magnetic_order": "antiferromagnetic"}, "notes_on_the_results": {"notes": ["The remaining notes are on the crystal's structure and ground state.", "The crystal's relaxation began in space group P2_1/c with 18 atoms in the primitive cell, and ended within 0.03 Å of the higher symmetry of space group Pnnm.", "Started from a learned potential's guess instead, DFT relaxes the crystal into another form, with space group P2_1/c and 28.07 Å³ per atom, which is 5 meV per atom lower.", "In its magnetic order, a distortion shifts atoms by up to 0.08 Å, which is averaged out in the structure that is given."]}, "run_times": {"this_property": ["Our DFT code, r²SCAN+rVV10 single point with Bader charges (36 atoms, 48 k-points, spin-polarised): 12 min on 16 vCPUs (Intel Xeon)."]}}